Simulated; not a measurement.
{"formula": "Cu2ZrSe2S", "space_group": "C2/m", "property": "Seebeck coefficient against doping and temperature", "of": {"carriers": "holes"}, "method": {"name": "Boltzmann equation at a constant relaxation time, on r²SCAN's bands with spin–orbit coupling", "program": "The DFT code and BoltzTraP2 26.3.1", "known_error": "In our tests on 18 doped crystals with gaps under 1 eV in r²SCAN, it missed 76 measured coefficients by 24 μV/K in the median, and nine in ten by under 100. Our checks add no k-points between the lines that a note describes, so a value can occasionally be off by several times what they show, above all where many bands cross near an edge, as in a supercell."}, "notes": ["The undoped values hang on the gap, and the coefficient above all on the assumption that electrons and holes have the same relaxation time. At 300 K they hold only for a perfect crystal, since a real one's defects can outnumber so few carriers.", "Each mass is that of one parabolic band with as many holes and the same conductivity or Seebeck coefficient. Those are of the holes alone, and count the undoped crystal's own among them.", "The values without an axis are for grains of all orientations side by side. In so low a symmetry the axes are the conductivity's principal ones, which are found anew at each doping and temperature.", "While one sign of carrier conducts, the coefficient depends on how the relaxation time changes with energy, and not on its length. The second set of values has scattering in proportion to the density of states, which in doped crystals missed measurements by more, nearly always falling short, and sometimes had the wrong sign.", "Doping only moves the Fermi level in the static crystal's bands, which is crude at 10²¹ per cm³. Phonon drag and polarons are left out, and whether the crystal can be so doped or so heated isn't calculated.", "The remaining notes are on the crystal's structure and ground state.", "r²SCAN puts Cu's and Ag's filled d levels too high, so such a compound's gap is typically 0.6 to 1.1 eV too narrow, and can close."], "caution": "Some of these results are doubtful; see the notes after them.", "structure": {"cell": {"a": 18.924, "b": 3.849, "c": 6.81, "beta": 96.5}, "sites": [["Cu", "4i", 0.0419, 0, 0.1677], ["Cu", "4i", 0.2906, 0, 0.5628], ["Zr", "4i", 0.3558, 0, 0.9564], ["Se", "4i", 0.2459, 0, 0.2183], ["Se", "4i", 0.4182, 0, 0.6383], ["S", "4i", 0.083, 0, 0.8566]], "relaxed_in": "r²SCAN", "starting_structure": "a calculated one from the Open Quantum Materials Database"}, "values": {"net_doping_per_cm3": [1e+18, 1e+19, 1e+20, 1e+21], "seebeck_coefficient_microvolt_per_K": {"300 K": [488, 296, 142, 70], "600 K": [545, 438, 255, 119], "900 K": [0, 340, 322, 156]}, "seebeck_coefficient_with_scattering_by_density_of_states_microvolt_per_K": {"300 K": [406, 212, 47, 24], "600 K": [442, 323, 140, 47], "900 K": [-99, 210, 209, 78]}, "seebeck_coefficient_by_axis_microvolt_per_K": {"best conducting": {"300 K": [490, 297, 139, 64], "600 K": [546, 432, 249, 114], "900 K": [-7, 334, 315, 152]}, "second": {"300 K": [490, 299, 155, 81], "600 K": [551, 456, 274, 130], "900 K": [-55, 350, 336, 163]}, "third": {"300 K": [475, 284, 142, 84], "600 K": [531, 450, 273, 135], "900 K": [151, 365, 341, 172]}}, "conductivity_over_relaxation_time_1e18_per_ohm_m_s": {"300 K": [0.04, 0.4, 3.3, 19], "600 K": [0.03, 0.26, 2.4, 18], "900 K": [0.19, 0.27, 2.0, 16]}, "conductivity_over_relaxation_time_by_axis_1e18_per_ohm_m_s": {"best conducting": {"300 K": [0.092, 0.9, 7.5, 39], "600 K": [0.066, 0.59, 5.4, 37], "900 K": [0.42, 0.59, 4.3, 34]}, "second": {"300 K": [0.017, 0.17, 1.4, 10], "600 K": [0.014, 0.12, 1.2, 9.9], "900 K": [0.11, 0.14, 1.0, 9.2]}, "third": {"300 K": [0.012, 0.12, 0.87, 6.0], "600 K": [0.009, 0.078, 0.72, 6.0], "900 K": [0.057, 0.088, 0.64, 5.8]}}, "undoped_seebeck_coefficient_microvolt_per_K": {"300 K": 133, "600 K": -44, "900 K": -58}, "undoped_seebeck_coefficient_with_scattering_by_density_of_states_microvolt_per_K": {"300 K": 323, "600 K": -58, "900 K": -144}, "undoped_seebeck_coefficient_by_axis_microvolt_per_K": {"best conducting": {"300 K": 228, "600 K": -21, "900 K": -65}, "second": {"300 K": -255, "600 K": -200, "900 K": -114}, "third": {"300 K": 179, "600 K": 89, "900 K": 104}}, "undoped_conductivity_over_relaxation_time_1e18_per_ohm_m_s": {"300 K": 1.1e-05, "600 K": 0.014, "900 K": 0.2}, "undoped_conductivity_over_relaxation_time_by_axis_1e18_per_ohm_m_s": {"best conducting": {"300 K": 2.4e-05, "600 K": 0.03, "900 K": 0.43}, "second": {"300 K": 6.2e-06, "600 K": 0.0079, "900 K": 0.11}, "third": {"300 K": 3.5e-06, "600 K": 0.0041, "900 K": 0.055}}, "undoped_carriers_of_each_sign_per_cm3": {"300 K": 150000000000000.0, "600 K": 2.4e+17, "900 K": 4e+18}, "fermi_level_below_the_valence_band_top_eV": {"300 K": [-0.08, -0.02, 0.06, 0.2], "600 K": [-0.24, -0.12, 0.01, 0.18], "900 K": [-0.32, -0.24, -0.07, 0.15]}, "conductivity_mass_in_electron_masses": {"300 K": [0.7, 0.71, 0.86, 1.5], "600 K": [1.1, 1.1, 1.2, 1.6], "900 K": [1.4, 1.4, 1.4, 1.7]}, "seebeck_mass_in_electron_masses": {"300 K": [0.96, 0.98, 1.2, 2.4], "600 K": [1.5, 1.5, 1.6, 2.2], "900 K": [null, 1.9, 1.9, 2.2]}, "highest_power_factor_over_relaxation_time_1e10_W_per_m_K2_s": {"300 K": 9.0, "600 K": 25, "900 K": 40}, "doping_at_that_power_factor_per_cm3": {"300 K": 1e+21, "600 K": 9e+20, "900 K": 1e+21}, "seebeck_coefficient_at_that_power_factor_microvolt_per_K": {"300 K": 70, "600 K": 123, "900 K": 156}, "with_a_coefficient_of_at_least_100_microvolt_per_K": {"highest_power_factor_over_relaxation_time_1e10_W_per_m_K2_s": {"300 K": 7.6}, "doping_at_that_power_factor_per_cm3": {"300 K": 3e+20}, "seebeck_coefficient_at_that_power_factor_microvolt_per_K": {"300 K": 100}}, "gap_of_these_bands_eV": 0.62}, "ground_state": {"method": "r²SCAN", "program": "dft", "energy_above_hull_meV_per_atom": 0, "magnetic_order": "none"}, "notes_on_the_results": {"notes": ["The undoped crystal's own electrons and holes change the coefficient by 10 μV/K or more up to 10¹⁸ per cm³ at 600 K and up to 10¹⁹ at 900 K, and the second set's often at heavier doping and lower temperature too. Those values hang on the gap, and on giving electrons and holes the same relaxation time. r²SCAN usually makes a gap too narrow.", "The bands have a gap of 0.62 eV, against a gap of 0.65 eV without spin–orbit coupling.", "Within 0.3 eV of their top, the valence bands have maxima at Γ (one valley), at a point near k = (0, 0.15, 0) (2 valleys, 0.12 eV lower), at a point near k = (0.4, 0, 0.18) (2 valleys, 0.17 eV lower), at a point near k = (0.63, 0, −0.15) (2 valleys, 0.20 eV lower) and further off at other points. Here k is in the reciprocal axes of the conventional cell. Valleys with a barrier of under 15 meV between them count as one. Where two bands cross, the interpolation can make the crossing look like a valley.", "The sums count the calculated bands' states within 1.2 eV of the band edges, with BoltzTraP2's limit on the Fermi function's argument (fd._FD_XMAX) set to 60. For the second set, our script finds the mean squared velocity at each energy in bins of 0.005 meV, on up to eight randomly shifted k-meshes.", "BoltzTraP2 interpolated the bands from 1,051 k-points that symmetry leaves distinct, and misses further points near the edges by about 1 meV. The crystal's lattice planes lie up to 9.4 Å apart, so each k-point near a band edge was put on a line of 16 across the zone, at right angles to those planes. As a check, the sums were repeated with lines of half as many, and with a Fourier series that is smoother from one line to the next, each time with other random shifts. That changes the given tables of Seebeck coefficients and conductivities by 2% or less, with a coefficient's size taken as at least 86 μV/K and at most 500. A Seebeck mass is also null where the coefficient is under 10 μV/K in size.", "The highest power factor is sought among the dopings of 10¹⁷ to 10²¹ per cm³ that give the coefficient the carriers' own sign, and leave the Fermi level within 0.5 eV of the gap. At 300 and 900 K it is still rising at one of those limits. At 300 K its coefficient is under 100 μV/K in size, so the carriers' own conduction of heat would leave a poor thermoelectric."]}, "run_times": {"this_property": ["r²SCAN+SOC single point with band energies, 3 runs (12 atoms, 100 k-points): from 45 s (bands at 51 k-points) to 1.9 min (bands at 157 k-points) on 16 vCPUs (Intel Xeon), summing to 4.1 min.", "r²SCAN+SOC single point with band energies, 4 runs (12 atoms, 100 k-points, bands at 194 k-points): 2.3 to 4.3 min each on 16 vCPUs (Intel Xeon), summing to 12 min.", "BoltzTraP2, band interpolation and Boltzmann transport, 3 runs (12 atoms, 11 bands): from 10 s (535 irreducible k-points) to 14 s (1,051 irreducible k-points) on 4 vCPUs (Intel Xeon), summing to 37 s.", "BoltzTraP2, band interpolation and search for valleys (12 atoms, 11 bands, 281 irreducible k-points): 3 s on 4 vCPUs (AMD EPYC).", "Together these used 4.3 vCPU-hours."]}}